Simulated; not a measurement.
{"formula": "Fr4USe4", "space_group": "I-42m", "property": "magnetic ground state among collinear orders", "method": {"name": "r²SCAN+rVV10", "program": "dft", "known_error": "On compounds of Ce, Yb and the actinides in our tests, it told rightly whether a magnet has a net moment or is an antiferromagnet in 29 of 41, and gave moments to 30 of 43 that have no magnetic order."}, "notes": ["The moments are spins alone, and a site's is that within a sphere whose radius is about 0.4 of its atom's shortest bond.", "The values with spin–orbit coupling rest on a further run, with no atom moved and the spins started along c. All the others leave it out. A small change in an actinide's spin doesn't show that the coupling matters little.", "Nearly all the compounds of Fr from which the hull is built are copies of like elements' compounds, so a missing competing phase is likelier than usual.", "A partly filled 5f shell has several states in r²SCAN, and a calculation can end in one that is up to 0.1 eV per atom above the lowest, with another gap and another ranking of the magnetic orders.", "The moments on uranium are the spins alone, without the orbital moment, which opposes the spin and is usually as large or larger. The real moments on uranium, and their order, may be quite different, or they may vanish.", "r²SCAN puts the filled 5f levels of uranium too high and the empty ones too low, so the real gap may be much wider than r²SCAN's.", "With spin–orbit coupling a gap in r²SCAN+rVV10 is usually too narrow, so it needn't be nearer the real one than the gap without."], "caution": "Some of these results are doubtful; see the notes after them.", "structure": {"cell": {"a": 7.451, "c": 14.818}, "sites": [["Fr", "8i", 0.1953, 0.1953, 0.3559], ["U", "2a", 0, 0, 0], ["Se", "8i", 0.205, 0.205, 0.1081]], "relaxed_in": "r²SCAN+rVV10", "starting_structure": "a guess, made by putting other elements into another crystal's structure, with its cell estimated from like compounds, by learned potentials and a fit to DFT's volumes"}, "values": {"magnetic_order": "ferromagnetic", "kind_of_order_is_decided_in_this_method": false, "net_moment_μB_per_formula_unit": 2.0, "magnetisation_T": 0.057, "site_moments_μB": {"U": 1.83, "Se": -0.04}, "with_spin_orbit": {"sizes_of_spin_moments_μB": {"U": 1.73}, "net_spin_moment_μB_per_formula_unit": 1.92}, "without_it_on_the_same_k_points": {"sizes_of_spin_moments_μB": {"U": 1.83}, "net_spin_moment_μB_per_formula_unit": 2.0}, "list_of_orders_from_another_structure_or_filling": [{"order": "spins opposed in all of the U–U pairs at 7.45 Å and half at 9.09 Å", "energy_meV_per_magnetic_atom": -233}, {"order": "spins opposed in half of the U–U pairs at 7.45 Å and half at 9.09 Å", "energy_meV_per_magnetic_atom": -197}, {"order": "parallel spins", "energy_meV_per_magnetic_atom": 0}, {"order": "spins opposed in none of the U–U pairs at 7.45 Å and all at 9.09 Å", "energy_meV_per_magnetic_atom": 0.6}]}, "ground_state": {"method": "r²SCAN+rVV10", "program": "dft", "energy_above_hull_meV_per_atom": 48}, "notes_on_the_results": {"notes": ["By their coarse meshes of k-points, the list's energies can be several meV off.", "The magnetic order is undecided, since the lowest states are too close to rank with confidence. One of them has opposed spins and no net moment, and the values are for another.", "This is the lowest state found from seven collinear starts. The list's distances and energies, per U, are from rougher runs with fewer k-points, on the structure to which parallel spins first relaxed. With the two compared states relaxed and with the full k-points, the best other state lies 0.6 meV per U higher. The list leaves out the state without moments, which lies at +1101. In the list, the states at 0 and +0.6 are metals.", "Parallel spins gain 235 meV per U on leaving the crystal's symmetry, under which the electrons share a degenerate level's orbitals equally. That comes from filling some of those orbitals rather than others, together with the distortion, and mostly from the filling if the atoms hardly move.", "Spin–orbit coupling, which the search of orders leaves out, splits an f shell's levels by itself, so the real crystal may gain nothing by distorting.", "The list is from before parallel spins gained 235 meV per U, so its differences hold much of that gain, and aren't couplings of the spins."]}}